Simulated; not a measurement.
{"formula": "TiO2", "space_group": "C2/m", "property": "point defect", "of": {"defect": "Nb on Ti's site", "site": ["Ti", "4i", 0.1007, 0, 0.2097]}, "method": {"name": "HSE06 supercell at one k-point, with the atoms held where r²SCAN left them after a search in PBEsol, and corrected for its size", "program": "VASP 6.6.1, with our DFT code for the band gap and the permittivities, and pydefect 0.10.1 for the correction", "known_error": "Twenty donors' levels were 0.13 eV from measured ones on average, but the eight deeper than 0.1 eV were 0.3 off and the worst 1.2."}, "notes": ["Charges from +1 to −1 were calculated, in a supercell of 96 atoms whose images lie 9.9 Å apart. There, at one mean-value k-point, away from Γ, VASP relaxed nine defect structures with PBEsol, and then, with r²SCAN, the best at each charge that the defect held. A relaxation stops, often at its first step in the second functional, once it is predicted to gain under 4 meV more in the first or 8 meV in the second, and that gain is counted. One that runs out of steps may have up to 50 meV left. The size correction (after Kumagai and Oba) uses a static permittivity of 26 to 32 by axis. Of two sites it is on the one that is lowest at a charge of +1, by 0.09 eV in PBEsol. Its other charges were started only there, and on another site its levels may differ.", "Only the nearest neighbours are listed, so longer bonds may be left out.", "In such a compound of Ti, HSE06's gap may be too wide as well as too narrow, and the levels' depths err with it.", "The remaining notes are on the crystal's structure and ground state.", "In a wide-gap oxide of Ti, V, Nb, Ta, Mo or W, the gap in r²SCAN is typically 0 to 15% below the measured edge of absorption, by our tests."], "caution": "Some of these results are doubtful; see the notes after them.", "structure": {"cell": {"a": 12.187, "b": 3.733, "c": 6.561, "beta": 107.01}, "sites": [["Ti", "4i", 0.1007, 0, 0.2097], ["Ti", "4i", 0.1944, 0, 0.7827], ["O", "4i", 0.0583, 0, 0.8705], ["O", "4i", 0.133, 0, 0.5036], ["O", "4i", 0.264, 0, 0.1531], ["O", "4i", 0.3615, 0, 0.7942]], "relaxed_in": "r²SCAN", "starting_structure": "a calculated one from the Materials Project"}, "values": {"host_band_gap_eV": 4.38, "stable_charges": [1, 0], "transition_levels": [{"charges": "+1/0", "above_valence_band_eV": null, "below_conduction_band_eV": null}]}, "ground_state": {"method": "r²SCAN", "program": "our DFT code", "energy_above_hull_meV_per_atom": 0, "magnetic_order": "none"}, "notes_on_the_results": {"notes": ["VASP then ran HSE06 on two of the defect's structures and on the perfect cell, with the atoms held. Those are the states that were stable in r²SCAN or might become so, and the hybrid hasn't tested any other charge. The valence-band top is the perfect cell's highest level, moved by r²SCAN's step from its k-point to the true top, and the gap of 4.4 eV is HSE06's by our DFT code.", "A carrier is widely spread in the hybrid. In so small a cell its exchange with itself and the size correction then make its level too deep, so that isn't settled.", "As the Fermi level rises through the gap, the defect's charge goes from +1 to 0. (+1/0) isn't settled, and came out 4.12 eV above the valence-band top and 0.26 eV below the conduction-band bottom. No negative state was found to be stable in the gap.", "Counting from the valence-band top, the study from r²SCAN's energies, in the same gap, has (+1/0) not settled.", "At a charge of +1, it has 6 O at 1.89 to 2.18 Å, where Ti had 6 O at 1.85 to 2.13 Å. At a charge of 0, with one unpaired electron and 40% of the atoms' spin on five Ti and one Nb, it has 6 O at 1.88 to 2.19 Å, where Ti had 6 O at 1.85 to 2.13 Å.", "At a charge of 0 a carrier has a wide orbital, which in so small a cell gains up to 0.11 eV too much by exchange with itself, so it may be bound that much less. At a charge of 0 the structure wasn't relaxed in the hybrid, and may spread the electron too far in so polar a crystal, so its level may be deeper.", "Where Nb has a partly filled d or f shell, its levels are less sure, since its structures and spins are r²SCAN's, and a hybrid too can misplace such a shell. At a charge of −1 the extra electrons spread widely from each of the search's usual starting structures that settled in PBEsol, whose conduction band lies too low. So four distorted starting structures were relaxed again at a k-point where that band lies 0.13 eV higher. None gave a settled structure with those electrons localised in the gap. A DX centre isn't ruled out.", "Another form of this crystal is 2 meV per atom lower, so this one may be unstable to a distortion that this supercell can't hold."]}, "run_times": {"this_property": ["Our DFT code, r²SCAN single point (12 atoms, 72 k-points): 7 s on 4 vCPUs (AMD EPYC).", "Our DFT code, HSE06 single point with band energies (12 atoms, 36 k-points, bands at 6 k-points): 52 s on 16 vCPUs (AMD EPYC).", "Our DFT code, r²SCAN single point with band energies (12 atoms, 135 k-points, bands at 4 k-points): 7 s on 4 vCPUs (AMD EPYC).", "Our DFT code, r²SCAN DFPT Γ-point phonons, permittivity and Born charges with their ground state (12 atoms, 72 k-points, further k-points of its own for the field's response): 17 s on 16 vCPUs (AMD EPYC).", "pydefect, finite-size charge corrections, 17 runs: 2 to 4 s each on 4 vCPUs, summing to 41 s.", "Its runs, timed or not, include those on the perfect crystal, and the semilocal search for the defect's structures."]}}